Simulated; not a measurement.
{"formula": "MgPd3In3", "space_group": "R-3m", "property": "electric field gradients and quadrupole couplings", "method": {"name": "r²SCAN", "program": "our DFT code", "known_error": "In our tests on 74 crystals, 83 quadrupole couplings of various elements lay typically 10% from the measured ones, and within 25% four times in five, though small ones can be far off."}, "notes": ["The gradients are for atoms at rest. Vzz is the tensor's principal value of largest size. A coupling is the size of eQVzz/h, for the isotope's tabulated quadrupole moment Q (Stone, IAEA, INDC(NDS)-0833, 2021).", "Spin–orbit coupling is left out, which can move the gradients at and beside In. In our tests it moved some heavy elements' by next to nothing, and Bi's in Bi₂Se₃ by over half.", "The gradient at Pd is what is left of large parts that cancel. In our repeats of gradients over 0.3 × 10²¹ V/m² that passed our other checks, our DFT code's and VASP's sizes differed by over a quarter at 3 of 36 sites of Pd and 12 of 55 of Pt."], "caution": "Some of these results are doubtful; see the notes after them.", "structure": {"cell": {"a": 9.116, "c": 5.548}, "sites": [["Mg", "3a", 0, 0, 0], ["Pd", "9d", 0.5, 0, 0.5], ["In", "9e", 0.5, 0, 0]], "relaxed_in": "r²SCAN", "starting_structure": "a calculated one from the Alexandria database"}, "values": {"sites": {"Mg": {"Vzz_1e21_V_per_m2": 1.79, "asymmetry": 0.0, "isotope": "25Mg", "quadrupole_coupling_size_MHz": 8.6, "highest_NQR_line_MHz": 2.58}, "Pd": {"Vzz_1e21_V_per_m2": 2.31, "asymmetry": 0.04, "isotope": "105Pd", "quadrupole_coupling_size_MHz": 36.9, "highest_NQR_line_MHz": 11.1}, "In": {"Vzz_1e21_V_per_m2": 13.4, "asymmetry": 0.44, "Vzz_axis": "at 64° to its shortest bond (to Pd)", "isotope": "115In", "quadrupole_coupling_size_MHz": 249, "highest_NQR_line_MHz": 40.9}}}, "ground_state": {"method": "r²SCAN", "program": "our DFT code", "energy_above_hull_meV_per_atom": 69, "magnetic_order": "none"}, "notes_on_the_results": {"notes": ["By Löwdin's projections, In's p orbital along the axis of Vzz holds 0.66 electrons, and the two across it 0.82 each on average. These counts move charge from anions to cations, so they compare only between sites with like neighbours, and to about 0.03 electron. In our tests an imbalance of under 0.2 electron followed the gradient poorly.", "At Mg and Pd, a coarser mesh of k-points may change the gradient by up to a quarter, or by 0.04 × 10²¹ V/m² where it is small."]}, "run_times": {"this_property": ["Our DFT code, r²SCAN single point with electric field gradients (7 atoms, 15×15×15 k-mesh): 11 s on 16 vCPUs (AMD EPYC).", "Our DFT code, r²SCAN single point with electric field gradients (7 atoms, 1,372 k-points): 20 s on 4 vCPUs (AMD EPYC).", "Our DFT code, r²SCAN single point (7 atoms, 9×9×9 k-mesh): 19 s on 4 vCPUs (AMD EPYC).", "Together these used 5.5 vCPU-minutes."]}}